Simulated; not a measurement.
{"formula": "KLiAl2I8", "space_group": "P-3", "property": "Bader charges", "method": {"name": "r²SCAN+rVV10, with Bader's analysis of the density", "program": "our DFT code", "known_error": "In our tests on over 100 crystals, our DFT code's and VASP's mean charges of an element differed by 0.01 e in the median, and by about 0.3 e at most, in perchlorates, where our DFT code's match a calculation with all the electrons."}, "notes": ["A Bader charge is not an oxidation state: in a salt it's usually smaller, and in an alloy it also counts how the atoms share the space.", "Our own script averages the atoms' charges, and gives any maximum of the density on a bond between two like atoms of a non-metal or metalloid to those atoms.", "The values leave out spin–orbit coupling.", "The remaining notes are on the crystal's structure and ground state.", "The gap of a halide in r²SCAN+rVV10 is typically 25 to 35% too narrow, by our tests.", "With spin–orbit coupling a gap in r²SCAN+rVV10 is usually too narrow, so it needn't be nearer the real one than the gap without."], "values": {"mean_charges_e": {"K": 0.9, "Li": 0.91, "Al": 2.19, "I": -0.77}, "mean_basin_volumes_Å3": {"K": 27.7, "Li": 4.2, "Al": 6.8, "I": 52.1}}, "structure": {"cell": {"a": 7.213, "c": 10.26}, "sites": [["K", "1a", 0, 0, 0], ["Li", "1b", 0, 0, 0.5], ["Al", "2d", "1/3", "2/3", 0.251], ["I", "2d", "1/3", "2/3", 0.0038], ["I", "6g", -0.003, 0.3281, 0.3261]], "relaxed_in": "r²SCAN+rVV10", "starting_structure": "a calculated one from the Alexandria database"}, "ground_state": {"method": "r²SCAN+rVV10", "program": "our DFT code", "energy_above_hull_meV_per_atom": 20, "magnetic_order": "none"}, "run_times": {"this_property": ["Our DFT code, r²SCAN+rVV10 single point with Bader charges (12 atoms, 81 k-points): 42 s on 4 vCPUs (Intel Xeon)."]}}